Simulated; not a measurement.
{"series": "decomposition of an adsorbed fragment, as the site changes (reaction: SiHCl₂* → SiHCl* + Cl*; crystal: Ge; face: (001)-2×1; cover of the other sites: none; other atom's group: H)", "what_changes": "the site", "about": "These values are gathered from the members' own records, and the series may have further members that aren't given here. A pair of members is compared in the methods that have both. The methods disagree on it if two put it in opposite orders, each by more than any stated margin, and it's otherwise too close to tell if one is within that margin. Signs are counted likewise. A percentage is null where the mean size is within the margin. Agreement between methods doesn't show that they're right.", "quantities": [{"quantity": "the barrier from the lowest earlier minimum on the surface to the saddle, in eV", "methods_and_checks": ["Plane-wave PAW DFT on slabs in the DFT code, with no zero-point terms. A learned potential proposed the structures, r²SCAN+rVV10 converged them, and any other method is a single point on those. This sort of step missed our check against measurements. Against a barrier that we estimated from the measured lifetime of SiH₃ on Si(001) and an assumed prefactor, with zero-point terms added and the lowest of our mechanisms, r²SCAN+rVV10 was 0.34 eV too low (36% of its size). On the same structures the error was 0.34 eV (37%) in HSE06-D3(BJ), 0.53 eV (56%) in rev-vdW-DF2, 0.40 eV (43%) in RPBE. RPBE has no dispersion term, so can put a state that dispersion binds, as it does a large adsorbed molecule, far too high. The methods' agreement is therefore also counted without it."], "members": [{"member": "at neighbouring atoms of two dimers in one row (Ge–SiHCl₂ and Ge–H)", "note": "Its own record lists a doubt.", "r²SCAN+rVV10": 0.92, "HSE06-D3(BJ)": 0.93, "rev-vdW-DF2": 0.81, "RPBE": 0.88}, {"member": "at the two atoms of one dimer (Ge–SiHCl₂ and Ge–H)", "note": "Its own record lists a doubt.", "r²SCAN+rVV10": 1.23, "HSE06-D3(BJ)": 1.28, "rev-vdW-DF2": 1.06, "RPBE": 1.21}], "agreement": {"margin": 0.03, "all methods but RPBE": {"on_each_member's_sign": {"agree": 2, "disagree": 0}, "on_each_pair's_order": {"agree": 1, "disagree": 0}}, "all methods": {"on_each_member's_sign": {"agree": 2, "disagree": 0}, "on_each_pair's_order": {"agree": 1, "disagree": 0}}, "HSE06-D3(BJ) against r²SCAN+rVV10": {"on_each_member's_sign": {"agree": 2, "disagree": 0}, "on_each_pair's_order": {"agree": 1, "disagree": 0}, "mean_difference": 0.03, "mean_absolute_difference_as_percent_of_the_mean_size": 2.8, "mean_absolute_difference_in_changes_between_members_as_percent_of_their_mean_size": 12.9}, "rev-vdW-DF2 against r²SCAN+rVV10": {"on_each_member's_sign": {"agree": 2, "disagree": 0}, "on_each_pair's_order": {"agree": 1, "disagree": 0}, "mean_difference": -0.14, "mean_absolute_difference_as_percent_of_the_mean_size": 13.0, "mean_absolute_difference_in_changes_between_members_as_percent_of_their_mean_size": 19.4}, "RPBE against r²SCAN+rVV10": {"on_each_member's_sign": {"agree": 2, "disagree": 0}, "on_each_pair's_order": {"agree": 1, "disagree": 0}, "mean_difference": -0.03, "mean_absolute_difference_as_percent_of_the_mean_size": 2.8, "mean_absolute_difference_in_changes_between_members_as_percent_of_their_mean_size": 6.5}}}, {"quantity": "the largest rise on the whole way from the reactants to the products, any desorption included, in eV", "methods_and_checks": ["Plane-wave PAW DFT on slabs in the DFT code, with no zero-point terms. A learned potential proposed the structures, r²SCAN+rVV10 converged them, and any other method is a single point on those. This sort of step missed our check against measurements. Against a barrier that we estimated from the measured lifetime of SiH₃ on Si(001) and an assumed prefactor, with zero-point terms added and the lowest of our mechanisms, r²SCAN+rVV10 was 0.34 eV too low (36% of its size). On the same structures the error was 0.34 eV (37%) in HSE06-D3(BJ), 0.53 eV (56%) in rev-vdW-DF2, 0.40 eV (43%) in RPBE. RPBE has no dispersion term, so can put a state that dispersion binds, as it does a large adsorbed molecule, far too high. The methods' agreement is therefore also counted without it."], "members": [{"member": "at neighbouring atoms of two dimers in one row (Ge–SiHCl₂ and Ge–H)", "note": "Its own record lists a doubt.", "r²SCAN+rVV10": 0.92, "HSE06-D3(BJ)": 0.93, "rev-vdW-DF2": 0.81, "RPBE": 0.88}, {"member": "at the two atoms of one dimer (Ge–SiHCl₂ and Ge–H)", "note": "Its own record lists a doubt.", "r²SCAN+rVV10": 1.23, "HSE06-D3(BJ)": 1.28, "rev-vdW-DF2": 1.06, "RPBE": 1.21}], "agreement": {"margin": 0.03, "all methods but RPBE": {"on_each_member's_sign": {"agree": 2, "disagree": 0}, "on_each_pair's_order": {"agree": 1, "disagree": 0}}, "all methods": {"on_each_member's_sign": {"agree": 2, "disagree": 0}, "on_each_pair's_order": {"agree": 1, "disagree": 0}}, "HSE06-D3(BJ) against r²SCAN+rVV10": {"on_each_member's_sign": {"agree": 2, "disagree": 0}, "on_each_pair's_order": {"agree": 1, "disagree": 0}, "mean_difference": 0.03, "mean_absolute_difference_as_percent_of_the_mean_size": 2.8, "mean_absolute_difference_in_changes_between_members_as_percent_of_their_mean_size": 12.9}, "rev-vdW-DF2 against r²SCAN+rVV10": {"on_each_member's_sign": {"agree": 2, "disagree": 0}, "on_each_pair's_order": {"agree": 1, "disagree": 0}, "mean_difference": -0.14, "mean_absolute_difference_as_percent_of_the_mean_size": 13.0, "mean_absolute_difference_in_changes_between_members_as_percent_of_their_mean_size": 19.4}, "RPBE against r²SCAN+rVV10": {"on_each_member's_sign": {"agree": 2, "disagree": 0}, "on_each_pair's_order": {"agree": 1, "disagree": 0}, "mean_difference": -0.03, "mean_absolute_difference_as_percent_of_the_mean_size": 2.8, "mean_absolute_difference_in_changes_between_members_as_percent_of_their_mean_size": 6.5}}}, {"quantity": "the reaction energy, in eV", "methods_and_checks": ["Plane-wave PAW DFT on slabs in the DFT code, with no zero-point terms. A learned potential proposed the structures, r²SCAN+rVV10 converged them, and any other method is a single point on those. This sort of step missed our check against measurements. Against a barrier that we estimated from the measured lifetime of SiH₃ on Si(001) and an assumed prefactor, with zero-point terms added and the lowest of our mechanisms, r²SCAN+rVV10 was 0.34 eV too low (36% of its size). On the same structures the error was 0.34 eV (37%) in HSE06-D3(BJ), 0.53 eV (56%) in rev-vdW-DF2, 0.40 eV (43%) in RPBE. RPBE has no dispersion term, so can put a state that dispersion binds, as it does a large adsorbed molecule, far too high. The methods' agreement is therefore also counted without it."], "members": [{"member": "at neighbouring atoms of two dimers in one row (Ge–SiHCl₂ and Ge–H)", "note": "Its own record lists a doubt.", "r²SCAN+rVV10": 0.11, "HSE06-D3(BJ)": 0.19, "rev-vdW-DF2": 0.43, "RPBE": 0.44}, {"member": "at the two atoms of one dimer (Ge–SiHCl₂ and Ge–H)", "note": "Its own record lists a doubt.", "r²SCAN+rVV10": 0.01, "HSE06-D3(BJ)": 0.06, "rev-vdW-DF2": 0.11, "RPBE": 0.02}], "agreement": {"margin": 0.03, "all methods but RPBE": {"on_each_member's_sign": {"agree": 1, "disagree": 0, "too_close_to_tell": 1}, "on_each_pair's_order": {"agree": 1, "disagree": 0}}, "all methods": {"on_each_member's_sign": {"agree": 1, "disagree": 0, "too_close_to_tell": 1}, "on_each_pair's_order": {"agree": 1, "disagree": 0}}, "HSE06-D3(BJ) against r²SCAN+rVV10": {"on_each_member's_sign": {"agree": 1, "disagree": 0, "too_close_to_tell": 1}, "on_each_pair's_order": {"agree": 1, "disagree": 0}, "mean_difference": 0.065, "mean_absolute_difference_as_percent_of_the_mean_size": 108.3, "mean_absolute_difference_in_changes_between_members_as_percent_of_their_mean_size": 30.0}, "rev-vdW-DF2 against r²SCAN+rVV10": {"on_each_member's_sign": {"agree": 1, "disagree": 0, "too_close_to_tell": 1}, "on_each_pair's_order": {"agree": 1, "disagree": 0}, "mean_difference": 0.21, "mean_absolute_difference_as_percent_of_the_mean_size": 350.0, "mean_absolute_difference_in_changes_between_members_as_percent_of_their_mean_size": 220.0}, "RPBE against r²SCAN+rVV10": {"on_each_member's_sign": {"agree": 1, "disagree": 0, "too_close_to_tell": 1}, "on_each_pair's_order": {"agree": 1, "disagree": 0}, "mean_difference": 0.17, "mean_absolute_difference_as_percent_of_the_mean_size": 283.3, "mean_absolute_difference_in_changes_between_members_as_percent_of_their_mean_size": 320.0}}}]}